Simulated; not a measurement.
{"fragment": "C6H6", "formula": "C6H6", "abbreviations": {"C6H6": "benzene, C6H6"}, "face": "Pt(111)", "about": "Part of a network of reactions for the thermal atomic layer deposition of Pt on itself. The slab was cut from the crystal at rev-vdW-DF2's lattice (a = 3.954 Å), and is 6.8 Å thick, with its lowest 50% of atoms held. In rev-vdW-DF2's tests of this slab with Cl, CO and an adatom, a finer k-mesh than the energies' moved an energy of adsorption by up to 0.02 eV (1.5%), a wider cell (where the site was the same) by 0.03 eV (1.7%), and more held layers by 0.04 eV (2.7%), where the percentages are of those energies' mean size.", "method": "Plane-wave PAW DFT. rev-vdW-DF2 made the structures and vibrations, from starts that learned potentials proposed, and r²SCAN+rVV10, optB88-vdW and RPBE are single points on those structures. optB88-vdW is close kin to rev-vdW-DF2, so their agreement shows little, and RPBE has no dispersion, so it binds large fragments too weakly. A star marks what is adsorbed. Each fragment is alone in its cell on a clean face, where a film that grows is crowded and rough. Energies are electronic, with no zero-point energy unless they say so. The slab is Pt76, with its lowest 38 atoms held, in a cell of 1.29 nm² by 22.5 Å, with a dipole correction. Its k-mesh is 2×2 shifted for structures and 3×3 shifted for energies, which are extrapolated from a Gaussian smearing of 0.2 eV. Each energy had a search for lower electronic states. rev-vdW-DF2's also tested for a magnet, and the other methods have spin only where it found one. Free molecules and solids were relaxed in rev-vdW-DF2 too, in cells and meshes of their own, and each method has one cutoff for them and the slab. Atoms count as bonded within 1.22 times the sum of their covalent radii plus 0.1 Å, and hollows of different stacking aren't told apart. Wavenumbers are with the slab held still, so by the reduced mass the stretch of a bond to one of its atoms is too low, by up to about half where that atom is much the lighter.", "search": "The learned potential PET-MAD relaxed 112 starts, which were made by docking it at random sites. It then tried 96 changes to the lowest. Another learned potential relaxed 144 more starts. DFT relaxed 3 of the proposed structures.", "known_errors": ["Against 9 binding energies of H, O and small molecules on Ru, Rh and Ir, derived from measurements, the mean absolute error was 0.33 eV (29% of the mean size) in rev-vdW-DF2, 0.49 (43%) in r²SCAN+rVV10, 0.33 (29%) in optB88-vdW and 0.29 (25%) in RPBE. In rev-vdW-DF2, all of them were too strong. RPBE's error is mostly that of NH₃ and two alkanes, which it binds too weakly or not at all. In rev-vdW-DF2, 7 differences between them of over 0.2 eV (0.61 on average) were 25% off, and 100% had the right sign. So rev-vdW-DF2 missed our pass mark (0.2 eV and 25%, with differences under 50% off and 85% right in sign). Trends between faces are barely tested. No measured case had a halogen, a precursor or a large ligand, or was on Mo or a compound.", "A random 75 early fragments were searched again, about three times as hard and from another seed. In rev-vdW-DF2 that found a state over 0.1 eV lower (3% of a mean formation energy) in 6 of them, by at most 0.8 eV. The larger ones among them had had about 50 to 65 starts on PET-MAD, where later ones have 112."], "first_starts_that_became_something_else_on_PET-MAD": {"cyclo[CCHCHCHCHCH]* + H*": 7}, "adsorption_energy_eV": {"reaction": "C6H6(g) → C6H6*", "rev-vdW-DF2": -2.06, "r²SCAN+rVV10": -2.58, "optB88-vdW": -1.83, "RPBE": -0.23, "range": "2.35 eV, 140% of their mean size (0.75 eV without RPBE)", "signs": "agree"}, "formation_energy_eV": {"reaction": "6 CH4(g) → C6H6* + 9 H2(g)", "rev-vdW-DF2": 4.31, "r²SCAN+rVV10": 4.69, "optB88-vdW": 4.45, "RPBE": 6.76, "range": "2.45 eV, 48% of their mean size (0.38 eV without RPBE)", "signs": "agree"}, "desorption": {"about": "Whole, by detailed balance with an ideal gas, assuming that every collision sticks with no barrier, on 15 sites a nm². It may react sooner. The adsorbate's atoms vibrate harmonically on a rigid slab, with imaginary modes and those under 50 cm⁻¹ raised to that, which understates the entropy of what is loosely bound.", "°C": [200, 300, 400], "rev-vdW-DF2_zero_point_change_on_adsorbing_eV": 0.01, "free_energy_of_adsorption_at_10_Pa_eV": {"rev-vdW-DF2": [-0.7, -0.42, -0.14], "r²SCAN+rVV10": [-1.23, -0.95, -0.67], "optB88-vdW": [-0.48, -0.2, 0.08]}, "log10_rate_constant_per_s": {"rev-vdW-DF2": [-3.5, 0.2, 2.8], "r²SCAN+rVV10": [-9.1, -4.4, -1.1], "optB88-vdW": [-1.1, 2.2, 4.5], "range": [8.0, 6.6, 5.6]}, "unbound_at_this_structure_or_too_weakly_bound_for_a_rate_in": ["RPBE"]}, "in_rev-vdW-DF2": {"bonded": "C to 1 Pt (×6)", "bonds_to_the_slab_Å": {"C1–Pt(s)": [2.16], "C3–Pt(s)": [2.19], "C5–Pt(s)": [2.19], "C7–Pt(s)": [2.16], "C9–Pt(s)": [2.19], "C11–Pt(s)": [2.19]}, "own_bonds_Å": {"C1–C3": 1.47, "C3–C5": 1.43, "C5–C7": 1.47, "C7–C9": 1.47, "C1–C11": 1.47, "C9–C11": 1.43}, "bader_charge_e": 0.17, "bader_charges_e": {"C1": -0.03, "C3": -0.05, "C5": -0.05, "C7": -0.03, "C9": -0.05, "C11": -0.05}, "work_function_eV": {"clean": 5.95, "with_it": 4.8}, "d_band_centre_of_the_bonded_atoms_when_clean_eV": -2.18, "largest_move_of_a_slab_atom_Å": 0.19, "wavenumbers_cm-1": "150 165 167 337 370 372 467 514 547 561 628 820 822 826 859 895 900 920 928 938 997 1069 1125 1135 1291 1300 1364 1365 1371 1422 3005 3005 3055 3055 3064 3065", "structure_Å": "C1 0.00 0.00 2.10; H2 -0.90 -0.10 2.73; C3 0.93 -1.14 2.15; H4 0.52 -2.10 2.49; C5 2.35 -0.98 2.15; H6 2.97 -1.82 2.50; C7 3.00 0.35 2.11; H8 3.90 0.45 2.73; C9 2.07 1.49 2.16; H10 2.48 2.44 2.50; C11 0.65 1.32 2.15; H12 0.03 2.16 2.50; Pt(s) -0.87 -0.10 0.13; Pt(s) 1.69 -1.36 0.10; Pt(s) 3.89 0.45 0.15; Pt(s) 1.33 1.72 0.10"}, "run_times": ["a search for a fragment's poses with the learned potential PET-MAD (88 atoms): 468 s on 16 vCPUs (Intel Xeon).", "relaxations with a learned potential, and not DFT (88 atoms): 19 s on one shared H100.", "rev-vdW-DF2 relaxation of a slab, 4 runs (76 to 88 atoms): 65 to 235 s each on 16 vCPUs (AMD EPYC, Intel Xeon).", "rev-vdW-DF2 single point on a slab, with a search for lower electronic states, 3 runs (76 to 88 atoms): 46 to 601 s each on 16 vCPUs (AMD EPYC, Intel Xeon).", "r²SCAN+rVV10 single point on a slab, with a search for lower electronic states, 2 runs (76 to 88 atoms): 208 to 284 s each on 16 vCPUs (AMD EPYC).", "optB88-vdW single point on a slab, with a search for lower electronic states, 2 runs (76 to 88 atoms): 71 to 93 s each on 16 vCPUs (AMD EPYC, Intel Xeon).", "RPBE single point on a slab, with a search for lower electronic states, 2 runs (76 to 88 atoms): 78 to 111 s each on 16 vCPUs (AMD EPYC).", "rev-vdW-DF2 force constants of an adsorbate by finite differences in the DFT code, 2 runs (88 atoms): 1,004 to 1,374 s each on 16 vCPUs (Intel Xeon)."]}